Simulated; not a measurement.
{"formula": "Ba6Sr5", "space_group": "Immm", "property": "magnetic ground state among collinear orders", "method": {"name": "r²SCAN", "program": "dft", "known_error": "On metals with no moment on V to Ni or in an f shell in our tests, it told rightly whether a magnet has a net moment or is an antiferromagnet in 4 of 7, gave moments to 7 of 18 that have no magnetic order, and made weak magnets' moments several times too large. Its competing phases and elements may have used any of our builds. Put on one zero, their energies agreed within 0.13 meV per atom in nine of ten, but about one magnetic run in fifty ended in another state."}, "notes": ["The moments are spins alone, and a site's is that within a sphere whose radius is about 0.4 of its atom's shortest bond.", "A label such as Ba2 counts that element's sites, in the structure's order."], "caution": "Some of these results are doubtful; see the notes after them.", "values": {"magnetic_order": "antiferromagnetic", "kind_of_order_is_decided_in_this_method": true, "net_moment_μB_per_formula_unit": 0.0}, "structure": {"cell": {"a": 7.014, "b": 11.261, "c": 17.628}, "sites": [["Ba", "4g", 0, 0.3122, 0], ["Ba", "8l", 0, 0.1971, 0.3533], ["Sr", "2b", 0, 0.5, 0.5], ["Sr", "4i", 0, 0, 0.1397], ["Sr", "4j", 0.5, 0, 0.2825]], "relaxed_in": "r²SCAN", "starting_structure": "a calculated one from the Alexandria database"}, "ground_state": {"method": "r²SCAN", "program": "dft", "energy_above_hull_meV_per_atom": 55}, "notes_on_the_results": {"notes": ["By their coarse meshes of k-points, the list's energies can be several meV off.", "Spins are parallel out to 4.44 Å, and opposed in half of the Ba2–Ba2 pairs at 5.17 Å and in 1/4 at 5.19 Å. Only some starts reach its moments, and DFT often gives such a metal moments that the real one lacks, so this one's may not be real.", "This is the lowest state found from 12 collinear starts. The list's distances and energies, per magnetic atom, are from rougher runs with fewer k-points, on the structure relaxed from parallel spins. The order that ends lowest has 1/3 of Ba2–Ba2 at 5.16 Å opposed. With the two compared states relaxed and with the full k-points, this state lies 12.1 meV per magnetic atom below the state with weak moments. The list leaves out further states, from +25 up. The atoms that count as magnetic here are 2/3 of the Ba and 1/5 of the Sr.", "In its magnetic order, a distortion strains the crystal by up to 0.2% and shifts atoms by up to 0.05 Å, which is averaged out in the structure that is given."]}}